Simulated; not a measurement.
{"formula": "WSi2", "space_group": "P6_222", "property": "point defect", "of": {"defect": "In on Si's site"}, "method": {"name": "HSE06 supercell at one k-point, with the atoms held where r²SCAN left them after a search in PBEsol, and corrected for its size", "program": "VASP 6.6.1, with our DFT code for the band gap and the permittivities, and pydefect 0.10.1 for the correction", "known_error": "Only two deep acceptors' levels were checked, which were 0.06 and 0.13 eV deeper than measured."}, "notes": ["Charges from +1 to −1 were calculated, in a supercell of 72 atoms whose images lie 10.3 Å apart. There, at one mean-value k-point, away from Γ, VASP relaxed six defect structures with PBEsol, and then, with r²SCAN, the best at each charge that the defect held. A relaxation stops, often at its first step in the second functional, once it is predicted to gain under 4 meV more in the first or 8 meV in the second, and that gain is counted. One that runs out of steps may have up to 50 meV left. The size correction (after Kumagai and Oba) uses a static permittivity of 48 to 52 by axis.", "Only the nearest neighbours are listed, so longer bonds may be left out.", "A shallow level's depth isn't the hybrid's own, since the model takes its mass and permittivity from the study in r²SCAN.", "The remaining notes are on the crystal's structure and ground state.", "A real form can lie above another if it is made at high pressure or temperature. DFT can also misrank two forms, as r²SCAN puts rutile above anatase, and hcp Co above bcc.", "In an intermetallic compound, boride, carbide or silicide of a transition metal, the gap in r²SCAN can be too wide as well as too narrow."], "caution": "Some of these results are doubtful; see the notes after them.", "values": {"host_band_gap_eV": 0.44, "stable_charges": [0, -1], "transition_levels": [{"charges": "0/-1", "above_valence_band_eV": 0.0, "below_conduction_band_eV": 0.44, "kind": "shallow acceptor"}]}, "structure": {"cell": {"a": 4.58, "c": 6.609}, "sites": [["W", "3c", 0.5, 0, 0], ["Si", "6i", 0.1636, 0.3272, 0]], "relaxed_in": "r²SCAN", "starting_structure": "a calculated one from the Materials Project"}, "ground_state": {"method": "r²SCAN", "program": "our DFT code", "energy_above_hull_meV_per_atom": 72, "magnetic_order": "none"}, "notes_on_the_results": {"notes": ["VASP then ran HSE06 on two of the defect's structures and on the perfect cell, with the atoms held. Those are the states that were stable in r²SCAN or might become so, and the hybrid hasn't tested any other charge. The valence-band top is the perfect cell's highest level, moved by r²SCAN's step from its k-point to the true top, and the gap of 0.4 eV is HSE06's by our DFT code. These values leave out spin–orbit coupling, which narrows the ground state's gap by 0.02 eV.", "As the Fermi level rises through the gap, the defect's charge goes from 0 to −1. (0/−1) is shallow: no deeper state of its hole was found, and a hydrogen-like model with a calculated band mass of 0.47 free-electron masses binds it by under 0.01 eV. No positive state was found to be stable in the gap.", "Counting from the valence-band top, the study from r²SCAN's energies, in the same gap, has (0/−1) shallow, under 0.01 eV from the valence-band top by a hydrogen-like model.", "At a charge of −1, it has 9 Si at 2.64 to 3.19 Å and 5 W at 2.67 to 2.76 Å, where Si had 9 Si at 2.56 to 3.21 Å and 5 W at 2.58 to 2.67 Å.", "In HSE06 some of the charge is in a band at a charge of 0, so that state is left out.", "These further numbers aren't settled. A state at a charge of 0 isn't counted, since some of the charge is in a band. If it is counted, then by HSE06's own states, at 0 and −1, (0/−1) lies 0.15 eV inside the valence band. The energy of so spread a hole depends on the cell. At its one k-point, the perfect crystal's highest filled level lies 0.35 eV below the valence-band top, and the hole gains up to 0.14 eV by exchange with itself.", "The remaining notes are on the crystal's structure and ground state.", "The crystal lies 72 meV per atom above another structure of this formula, a measured one (COD 1532195) in space group I4/mmm."]}, "run_times": {"this_property": ["Our DFT code, r²SCAN single point (9 atoms, 100 k-points): 5 s on 4 vCPUs (AMD EPYC).", "Our DFT code, HSE06 single point with band energies (9 atoms, 144 k-points, bands at 3 k-points): 39 s on 16 vCPUs (AMD EPYC).", "Our DFT code, r²SCAN single point with band energies (9 atoms, 245 k-points, bands at 4 k-points): 7 s on 4 vCPUs (AMD EPYC).", "Our DFT code, r²SCAN DFPT Γ-point phonons, permittivity and Born charges with their ground state (9 atoms, 245 k-points, 700-point k-mesh for the density and further k-points of its own for the field's response): 25 s on 16 vCPUs (AMD EPYC).", "pydefect, finite-size charge corrections, 6 runs: 2 s each on 4 vCPUs, summing to 12 s.", "Its runs, timed or not, include those on the perfect crystal, and the semilocal search for the defect's structures."]}}